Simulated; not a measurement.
{"reaction": "[NbOF(OH)₂(H₂O)₂] + HF ⇌ [NbOF₂(OH)(H₂O)₂] + H₂O", "what": "Exchange of hydroxide, oxide or water for HF, to give Nb(V) with 2 × fluoride, at a net charge of 0", "ligand": {"name": "fluoride", "as_a_neutral_molecule": "HF", "SMILES_without_its_movable_protons,_and_with_its_donors_numbered": "[F-:1]"}, "about": "An equilibrium in water at 25 °C and infinite dilution, of the sort that decides what wet etches, cleans and polishes dissolve and keep in solution. A complex here has one central atom, and is given in its lowest form found, with whatever number of bound waters that has. Ions and ligands are crossed to fill series, so many of these species would really precipitate, polymerise or react further, or form too slowly to be seen, and none of that is considered.", "series": ["Exchange of hydroxide, oxide or water for HF, to give M(V) with 2 × fluoride, at a net charge of 0", "Exchange of hydroxide, oxide or water for L, with a charge of 0, to give Nb(V) with 2 × L, at a net charge of 0", "Exchange of hydroxide, oxide or water for HF, to give Nb(V) with n × fluoride, at a net charge of 0", "Exchange of hydroxide, oxide or water for HF, to give Nb(V) with 2 × fluoride, at a net charge of q"], "method": {"solvent": "There are two models of the water, both inside a continuum. The fuller one gives each solute 12 explicit outer waters, beyond any that are bound to its centre. The other has no outer waters. The continuum has no hydrogen bonds, and hydrates small or highly charged ions too weakly, so without outer waters a reaction that neutralises charge is often too favourable by many powers of ten.", "structures": "The learned potential OrbMol-v2, with a cheap continuum and corrections from DFT, searched the number of bound waters, the donors, the protons' places, the shape and the conformation. The lowest forms were then relaxed in B3LYP-D4 by PySCF, in C-PCM water with SMD's radii, with def2-SVP on H to F, def2-TZVP on heavier atoms (less the main groups' f functions), and diffuse functions on N, chalcogens and halogens. They were ranked by their free energy in ωB97M-V, the main method, less 8 kJ/mol for each bound water, which is our estimate of its gain from outer waters. The lowest was given outer waters, as were any close second and any likely form with one or two more bound waters, which may last only among outer ones. The lowest of those was then taken, by that method and the potential's vibrations, or by DFT's own where those were in doubt. It's used in every method. The model with no outer waters uses the form from which that cluster was begun, which needn't be its own lowest. Except under its clusters, a species is described below as it is with no outer waters.", "outer_waters": "The learned potential searched about 250 arrangements of the outer waters on that form, and B3LYP-D4 relaxed the whole of the likeliest cluster in which the solute keeps its protons and ligands. Its vibrations are from one-sided differences of DFT's forces, less the potential's estimate of their anharmonic error. A solute X has the chemical potential of X(H₂O)₁₂, less that of (H₂O)₁₂ at a twelfth of the liquid's concentration. One minimum so stands for the liquid's many arrangements. Bound waters may come off as it relaxes, which leaves more than 12 outer ones, and those further ones are subtracted at water's own chemical potential. The solute's conformation isn't searched again among the waters, so it may keep an inner hydrogen bond that they would really open. A free ligand, or an ion with only water's ligands, usually has the mean of two or three independent searches. Any CCSD(T) value with outer waters is ωB97M-V's, plus what CCSD(T) changes in the reaction without them, in which each proton is for this counted as H₃O⁺ less H₂O. There is none if a species has another form among the waters.", "free_energies": "All methods share the terms for nuclear motion: a rigid rotor with B3LYP-D4's unscaled harmonic vibrations, from differences of its forces, with Grimme's free-rotor entropy for modes under about 100 cm⁻¹. Small imaginary wavenumbers, which waters' nearly free turns often give, count as real. The terms include the spin's multiplicity and the symmetry number, which for a complex and its clusters is that of its donors on the nearest ideal polyhedron, halved if it's chiral and its ligand isn't. A linear complex has the whole molecule's, if that is larger. Other forms, conformers and orbital degeneracy aren't counted. Solutes are at 1 mol/L, and water is the pure liquid.", "stand_ins": "So it searched again, with a closed-shell element standing in for the centre, for the outer waters of [NbOF(OH)₂(H₂O)₂], and for the outer waters of [NbOF₂(OH)(H₂O)₂]. DFT relaxed both results with the real element, and the second was taken if it was clearly lower or a new form.", "energies": "Final energies are single points by PySCF, in the def2-TZVPD basis with density fitting, in SMD's continuum of water at 25 °C, with SMD18's radii for Br and I and at least 2 Å for each metal. Elements past Kr have def2's scalar-relativistic core potentials, and there is no other relativity, no spin–orbit coupling and no counterpoise correction. The second continuum is C-PCM, with 1.2 times the van der Waals radii (1.32 Å for H, and at least 2.4 Å for metals) and no surface tensions. The values in a vacuum are on the same structures. There most ions with two or more negative charges don't bind their last electrons, which only the basis holds in. CCSD(T) is a composite estimate of its basis limit in a vacuum, with ωB97M-V's solvation energy added: Hartree–Fock in quadruple zeta, MP2's correlation extrapolated from triple and quadruple zeta (both by PySCF), and Psi4's DLPNO-CCSD(T) less its local MP2 in triple zeta, with its normal cut-offs, but for a tight one on pairs and looser ones on triples. The bases are jun-cc-pV(n+d)Z for H, B to F and Al to Cl, cc-pwCVnZ for the d block, and aug-cc-pwCVnZ less its highest diffuse shell for the heavier p block, with core potentials from Cu on. The d block's outer cores and the heavier p block's d shells are correlated, and other cores are frozen. On 14 small reactions of ours, the local approximation was 0.014 eV (0.6% of their mean size) from canonical CCSD(T) on average, and at most 0.04 eV (3%), and bound every complex a little too weakly. The local approximation can err more for a metal's oxo ions than for other species. On seven such reactions it was within 0.04 eV of canonical CCSD(T) for four, and off by 1.0, 2.2 and 2.3 powers of ten for the rest, the last being for HMnO₄'s pKa with no outer waters, which it puts at −2.0 against the canonical −4.3 (about 50% off).", "water": "With outer waters, a water molecule's chemical potential is the step from (H₂O)₁₂ to (H₂O)₁₃, by the means of about 16 searches of each. Without them, it's that of one molecule in the continuum, at 55.34 mol/L.", "properties": "Charges, spins and Wiberg's bond orders are of ωB97M-V's orbitals in SMD, in intrinsic atomic orbitals that are built on the free atoms' Hartree–Fock orbitals. The frontier levels are that calculation's too, where the lowest empty one is often a diffuse state, and the dipole is about the centre of mass.", "tests": "Of 464 species that were searched again with twice the starts, 13 came out over 14 kJ/mol lower with outer waters, which is 2.5 powers of ten in a constant, and 13 as much higher. The largest fall was 25 kJ/mol. Of 925 searches of outer waters on ions that had several, 1 ended over 25 kJ/mol above their middle one, or the lower of two. Such a stray is left out, but wouldn't be noticed in a complex with a ligand, which nearly always has only one. In 189 reactions with no outer waters, ωB97M-V/def2-QZVPPD was 2.9 kJ/mol from the main method on average (4.2% of their free energies' mean size). In 189 reactions with no outer waters, ωB97M-V by Psi4 was 0.9 kJ/mol from the main method on average (1.3% of their free energies' mean size).", "runs": "The runs below include those on rival forms, whose warnings needn't apply to the forms that are used."}, "results": [{"model": "with 12 outer waters", "equation": "[NbOF(OH)₂(H₂O)₂] + HF ⇌ [NbOF₂(OH)(H₂O)₂] + H₂O", "known_error": "We found too few measured constants of this sort to check it. As a rough guide, this is the check of our binding constants. Against 553 binding constants that were measured, or follow from measured constants, ωB97M-V's values with 12 outer waters were 2.5 powers of ten off on average (50% of their mean size), with a mean error of +1.8.", "scatter": "Independent searches of one solute's outer waters scatter by about 6 kJ/mol, which here is a standard deviation of about 1.5 in the value.", "log₁₀ K of exchange": {"ωB97M-V": 4.7, "PBE0-D3(BJ)": 2.9, "r²SCAN-D4": 2.8, "CCSD(T)": 4.6}, "agreement": "The 4 methods agree in sign, and span 1.9, or 40% of ωB97M-V's value. They share the structures and the model of the water, whose errors aren't in that spread."}, {"model": "with no outer waters", "equation": "[NbOF(OH)₂(H₂O)₂] + HF ⇌ [NbOF₂(OH)(H₂O)₂] + H₂O", "known_error": "We found too few measured constants of this sort to check it. As a rough guide, this is the check of our binding constants. Against 553 binding constants that were measured, or follow from measured constants, ωB97M-V's values with no outer waters were 9.3 powers of ten off on average (185% of their mean size), with a mean error of +9.3.", "log₁₀ K of exchange": {"ωB97M-V": 8.2, "PBE0-D3(BJ)": 7.9, "r²SCAN-D4": 8.6, "LC-ωPBE-D3(BJ)": 8.6, "CCSD(T)": 8.0}, "agreement": "The 5 methods agree in sign, and span 0.7, or 9% of ωB97M-V's value. They share the structures and the model of the water, whose errors aren't in that spread.", "in_another_continuum": {"ωB97M-V in C-PCM": 7.6}}], "free_energy's_parts_kJ_per_mol": {"ωB97M-V energy in a vacuum": -49.0, "ωB97M-V SMD solvation": -10.5, "B3LYP-D4 nuclear motion, with spin and symmetry": 13.0, "total with no outer waters": -46.6, "ωB97M-V change to the model with outer waters": 19.5, "total with 12 outer waters": -27.1}, "species": [{"species": "[NbOF(OH)₂(H₂O)₂]", "spin": "singlet", "coordination_number": 6, "shape": "distorted octahedral", "opposite_each_other": ["H₂O and O", "H₂O and OH"], "bonds_to_the_centre": [{"donor": "F", "B3LYP-D4_lengths_Å": [1.968], "ωB97M-V_bond_orders": [0.59]}, {"donor": "O", "B3LYP-D4_lengths_Å": [1.732], "ωB97M-V_bond_orders": [1.83]}, {"donor": "OH", "B3LYP-D4_lengths_Å": [1.938, 1.956], "ωB97M-V_bond_orders": [0.86, 0.8]}, {"donor": "H₂O", "B3LYP-D4_lengths_Å": [2.29, 2.432], "ωB97M-V_bond_orders": [0.27, 0.17]}], "ωB97M-V_charges_e": {"Nb": 1.86, "F": -0.59, "OH, on average": -0.43, "O": -0.69, "H₂O, on average": 0.14}, "most_positive_proton": {"on": "O", "ωB97M-V_charge_e": 0.439, "B3LYP-D4_bond_length_Å": 0.972}, "ωB97M-V_levels_eV": {"highest filled": -11.122, "lowest empty": 0.624}, "ωB97M-V_dipole_D": 12.32, "ωB97M-V_SMD_solvation_energy_kJ_per_mol": -148.2, "CCSD_T1_diagnostic": 0.0204, "B3LYP-D4_zero_point_energy_kJ_per_mol": 207.2, "symmetry_number": 0.5, "searched": {"relaxations by the learned potential": 264, "constitutions ranked by DFT": 15, "forms that DFT began to relax": 6}, "other_forms": [{"form": "[NbOF(OH)₂(H₂O)]", "spin": "singlet", "shape": "trigonal bipyramidal", "donors": {"F": 1, "OH": 2, "O": 1, "H₂O": 1}, "free_energy_above_it_with_no_outer_waters_kJ_per_mol": {"ωB97M-V": 16.0, "PBE0-D3(BJ)": 8.8, "r²SCAN-D4": 16.0, "LC-ωPBE-D3(BJ)": 11.8}}], "its_clusters_with_outer_waters": [{"hydrogen_bonds_given_to_the_outer_waters": 6, "hydrogen_bonds_taken_from_them": 5, "ωB97M-V_charge_on_them_e": 0.19, "B3LYP-D4_bonds_to_the_centre_Å": {"F": [1.979], "O": [1.754], "OH": [1.901, 1.979], "H₂O": [2.205, 2.442]}, "ωB97M-V_chemical_potential_less_that_with_no_outer_waters_kJ_per_mol": -9.1}]}, {"species": "HF", "spin": "singlet", "most_positive_proton": {"on": "F", "ωB97M-V_charge_e": 0.511, "B3LYP-D4_bond_length_Å": 0.936}, "ωB97M-V_most_negative_donor's_charge_e": -0.51, "ωB97M-V_levels_eV": {"highest filled": -14.327, "lowest empty": 2.126}, "ωB97M-V_dipole_D": 2.17, "ωB97M-V_SMD_solvation_energy_kJ_per_mol": -17.9, "CCSD_T1_diagnostic": 0.01, "B3LYP-D4_zero_point_energy_kJ_per_mol": 23.4, "symmetry_number": 1, "searched": {"relaxations by the learned potential": 88, "constitutions ranked by DFT": 1, "forms that DFT began to relax": 1}, "its_clusters_with_outer_waters": [{"hydrogen_bonds_given_to_the_outer_waters": 1, "hydrogen_bonds_taken_from_them": 2, "ωB97M-V_charge_on_them_e": 0.17, "ωB97M-V_chemical_potential_less_that_with_no_outer_waters_kJ_per_mol": -12.1}, {"hydrogen_bonds_given_to_the_outer_waters": 1, "hydrogen_bonds_taken_from_them": 1, "ωB97M-V_charge_on_them_e": 0.16, "ωB97M-V_chemical_potential_less_that_with_no_outer_waters_kJ_per_mol": -9.1}, {"hydrogen_bonds_given_to_the_outer_waters": 1, "hydrogen_bonds_taken_from_them": 2, "ωB97M-V_charge_on_them_e": 0.17, "ωB97M-V_chemical_potential_less_that_with_no_outer_waters_kJ_per_mol": -8.6}]}, {"species": "[NbOF₂(OH)(H₂O)₂]", "spin": "singlet", "coordination_number": 6, "shape": "distorted octahedral", "opposite_each_other": ["H₂O and O", "H₂O and OH"], "bonds_to_the_centre": [{"donor": "F", "B3LYP-D4_lengths_Å": [1.941, 1.941], "ωB97M-V_bond_orders": [0.64, 0.64]}, {"donor": "O", "B3LYP-D4_lengths_Å": [1.728], "ωB97M-V_bond_orders": [1.84]}, {"donor": "OH", "B3LYP-D4_lengths_Å": [1.921], "ωB97M-V_bond_orders": [0.92]}, {"donor": "H₂O", "B3LYP-D4_lengths_Å": [2.271, 2.425], "ωB97M-V_bond_orders": [0.28, 0.18]}], "ωB97M-V_charges_e": {"Nb": 1.91, "F, on average": -0.57, "H₂O, on average": 0.15, "OH": -0.38, "O": -0.68}, "most_positive_proton": {"on": "O", "ωB97M-V_charge_e": 0.443, "B3LYP-D4_bond_length_Å": 0.972}, "ωB97M-V_levels_eV": {"highest filled": -11.43, "lowest empty": 0.617}, "ωB97M-V_dipole_D": 13.11, "ωB97M-V_SMD_solvation_energy_kJ_per_mol": -145.8, "CCSD_T1_diagnostic": 0.0204, "B3LYP-D4_zero_point_energy_kJ_per_mol": 179.4, "symmetry_number": 1, "searched": {"relaxations by the learned potential": 264, "constitutions ranked by DFT": 16, "forms that DFT began to relax": 6}, "other_forms": [{"form": "[NbOF₂(OH)(H₂O)]", "spin": "singlet", "shape": "trigonal bipyramidal", "donors": {"F": 2, "H₂O": 1, "O": 1, "OH": 1}, "free_energy_above_it_with_no_outer_waters_kJ_per_mol": {"ωB97M-V": 16.8, "PBE0-D3(BJ)": 10.9, "r²SCAN-D4": 18.4, "LC-ωPBE-D3(BJ)": 12.4}}], "B3LYP-D4_harmonic_wavenumbers_cm⁻¹": "87 106 111 130 144 168 189 196 216 229 248 257 286 320 387 394 494 548 559 614 628 682 942 1576 1580 3738 3758 3767 3812 3834", "B3LYP-D4_atoms_Å": "Nb 0.000 0.000 0.000; F 0.343 1.015 1.619; F 0.265 -1.625 -1.028; O -0.175 -1.710 1.711; O 2.202 -0.424 0.357; O -1.920 0.004 0.056; O 0.268 1.205 -1.210; H 0.136 -2.607 1.510; H 0.157 -1.513 2.602; H 2.537 -1.310 0.135; H 2.575 -0.202 1.227; H -2.385 -0.592 0.667", "forms_compared_with_outer_waters": {"about": "Each is from its own search, and as DFT left it. Their free energies are by ωB97M-V and the learned potential's vibrations, and are unsure by about 10 kJ/mol. ", "forms": [{"form": "[NbOF₂(OH)(H₂O)₂]", "spin": "singlet", "shape": "octahedral", "donors": {"F": 2, "H₂O": 2, "OH": 1, "O": 1}, "free_energy_kJ_per_mol": 0}, {"form": "[NbOF₂(OH)(H₂O)₃]", "spin": "singlet", "shape": "pentagonal bipyramidal", "donors": {"F": 2, "H₂O": 3, "OH": 1, "O": 1}, "free_energy_kJ_per_mol": 30}]}, "its_clusters_with_outer_waters": [{"hydrogen_bonds_given_to_the_outer_waters": 5, "hydrogen_bonds_taken_from_them": 4, "ωB97M-V_charge_on_them_e": 0.24, "B3LYP-D4_bonds_to_the_centre_Å": {"F": [1.964, 1.992], "O": [1.746], "OH": [1.891], "H₂O": [2.226, 2.292]}, "ωB97M-V_chemical_potential_less_that_with_no_outer_waters_kJ_per_mol": -8.6}], "the_first_cluster's_B3LYP-D4_atoms_Å": "Nb 0.000 0.000 0.000; F -0.010 1.543 1.215; F 0.636 -1.725 -0.767; O 0.330 -1.097 1.985; O 2.196 0.216 0.293; O -1.798 -0.541 0.222; O -0.083 0.887 -1.502; H 0.064 -2.040 2.127; H 1.017 -0.856 2.660; H 2.657 -0.647 0.430; H 2.544 0.832 1.001; H -2.142 -1.054 1.016; O -2.705 -1.881 2.353; H -2.578 -1.243 3.099; H -2.027 -2.567 2.497; O 2.078 -0.276 3.848; H 2.708 0.300 3.366; H 2.588 -1.034 4.227; O 3.262 -2.539 4.802; H 3.007 -3.139 4.059; H 4.232 -2.544 4.810; O 1.753 3.580 3.524; H 1.060 2.956 3.840; H 2.164 3.933 4.328; O -0.080 1.491 3.958; H 0.632 0.834 4.122; H -0.146 1.501 2.980; O -2.384 -0.033 4.371; H -1.563 0.508 4.276; H -2.314 -0.443 5.246; O 2.372 -4.025 2.668; H 2.759 -4.906 2.549; H 2.654 -3.503 1.877; O 1.167 2.343 -3.487; H 0.731 1.814 -2.780; H 2.077 2.013 -3.510; O 2.996 -2.419 0.498; H 3.767 -2.700 -0.019; H 2.229 -2.537 -0.096; O -0.783 -4.061 -0.394; H -0.278 -3.265 -0.655; H -0.327 -4.800 -0.825; O 3.237 1.688 2.248; H 4.150 1.980 2.108; H 2.763 2.447 2.679; O -0.380 -3.702 2.306; H -0.514 -3.949 1.360; H 0.548 -3.961 2.507"}], "run_times": ["a search by a learned potential (OrbMol-v2, with a cheap continuum), with single points by B3LYP-D4 in C-PCM water in PySCF, 4 runs (2 to 15 atoms): 18 to 112 s each on 8 vCPUs (AMD EPYC, Intel Xeon).", "relaxation of the likeliest forms by B3LYP-D4 in C-PCM water, in PySCF, 3 runs (9 to 15 atoms): 96 to 312 s each on 8 vCPUs (AMD EPYC, Intel Xeon).", "a search by a learned potential (OrbMol-v2, with a cheap continuum), with single points and forces by B3LYP-D4 in C-PCM water in PySCF, 2 runs (15 to 16 atoms): 157 to 162 s each on 8 vCPUs (AMD EPYC, Intel Xeon).", "relaxation of the likeliest forms by B3LYP-D4 in C-PCM water, in PySCF, 2 runs (2 to 3 atoms): 16 to 17 s each on 4 vCPUs (AMD EPYC).", "vibrations by B3LYP-D4 in C-PCM water, in PySCF, 6 runs (2 to 12 atoms): 5 to 357 s each on 4 vCPUs (AMD EPYC, Intel Xeon).", "def2-TZVPD single points in PySCF, in four functionals in SMD water, and in ωB97M-V also in C-PCM and a vacuum, 11 runs (2 to 13 atoms): 9 to 283 s each on 4 vCPUs (AMD EPYC, Intel Xeon).", "vibrations by B3LYP-D4 in C-PCM water, in PySCF (13 atoms): 140 s on 16 vCPUs (AMD EPYC).", "a search for forms with more bound waters by a learned potential (OrbMol-v2, with a cheap continuum), with single points by B3LYP-D4 in C-PCM water in PySCF, 2 runs (15 to 16 atoms): 38 to 42 s each on 8 vCPUs (Intel Xeon).", "a search of outer waters by a learned potential (OrbMol-v2, with a cheap continuum), 6 runs (38 to 51 atoms): 374 to 917 s each on 32 vCPUs (AMD EPYC, Intel Xeon).", "relaxation with outer waters by B3LYP-D4 in C-PCM water, in PySCF, 9 runs (38 to 51 atoms): 313 to 1,171 s each on 16 vCPUs (AMD EPYC, Intel Xeon).", "a search of outer waters by a learned potential (OrbMol-v2, with a cheap continuum), with a closed-shell stand-in for the centre, 3 runs (48 to 51 atoms): 927 to 1,429 s each on 32 vCPUs (AMD EPYC).", "vibrations with outer waters by B3LYP-D4 in C-PCM water, in PySCF, 7 runs (38 to 49 atoms): 856 to 1,688 s each on 32 vCPUs (AMD EPYC, Intel Xeon).", "def2-TZVPD single points in PySCF, in three functionals in SMD water, 3 runs (48 to 51 atoms): 961 to 1,153 s each on 16 vCPUs (AMD EPYC).", "def2-TZVPD single points in PySCF, in three functionals in SMD water, 3 runs (38 atoms): 551 to 857 s each on 8 vCPUs (AMD EPYC, Intel Xeon)."]}